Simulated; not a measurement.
{"formula": "AgAu5Zn6", "space_group": "Cmmm", "property": "electric field gradients and quadrupole couplings", "method": {"name": "r²SCAN", "program": "dft", "known_error": "In our tests on 74 crystals, 83 quadrupole couplings of various elements lay typically 10% from the measured ones, and within 25% four times in five, though small ones can be far off."}, "notes": ["Spin–orbit coupling is left out, which can move the gradients at and beside Au. In our tests it moved some heavy elements' by next to nothing, and Bi's in Bi₂Se₃ by over half."], "caution": "Some of these results are doubtful; see the notes after them.", "values": {"sites": null}, "structure": {"cell": {"a": 4.412, "b": 13.269, "c": 6.399}, "sites": [["Ag", "2a", 0, 0, 0], ["Au", "2d", 0, 0, 0.5], ["Au", "4i", 0, 0.3415, 0], ["Au", "4j", 0, 0.3312, 0.5], ["Zn", "4l", 0, 0.5, 0.26], ["Zn", "8n", 0, 0.1691, 0.246]], "relaxed_in": "r²SCAN", "starting_structure": "a calculated one from the Alexandria database"}, "ground_state": {"method": "r²SCAN", "program": "dft", "energy_above_hull_meV_per_atom": 8, "magnetic_order": "none"}, "notes_on_the_results": {"notes": ["The gradients are for atoms at rest. Vzz is the tensor's principal value of largest size, in 10²¹ V/m², and η its asymmetry. C_Q is the size of eQVzz/h, for ¹⁹⁷Au, which has spin 3/2 and Q = +547 mb (Stone, IAEA, INDC(NDS)-0833, 2021). A site's number counts its element's sites in the structure's order. None is given as a value, since a gradient at Au didn't settle.", "At Au1, Vzz = +2.54 along b and η = 0.87, so ¹⁹⁷Au has C_Q = 33.5 MHz and its NQR line at 18.8 MHz. A coarser mesh of k-points changes it by 22%.", "At Au2, Vzz = −2.04 along a and η = 0.17, so ¹⁹⁷Au has C_Q = 27.0 MHz and its NQR line at 13.5 MHz. A coarser mesh of k-points changes it by 20%.", "The gradient at Au3 didn't settle, since its Vzz of about +2.41 changes by 0.70 on a coarser mesh of k-points.", "By Löwdin's projections, Au1's d orbitals hold 9.79 electrons, and dxy + dx²−y² − (dxz + dyz)/2 − dz² is −0.01, with z along the axis of Vzz; Au2's d orbitals hold 9.78 electrons, and dxy + dx²−y² − (dxz + dyz)/2 − dz² is 0.00, with z along the axis of Vzz. These counts move charge from anions to cations, so they compare only between sites with like neighbours, and to about 0.03 electron. A positive imbalance makes Vzz more positive, but uneven p orbitals, which aren't counted, often outweigh it.", "Vzz at other sites: Ag +1.67, Zn1 +0.71, Zn2 +0.72.", "At another element's site that isn't called unsure, a coarser mesh of k-points may change the gradient by up to a quarter, or by 0.04 × 10²¹ V/m² where it is small.", "The remaining notes are on the crystal's structure and ground state.", "The crystal's relaxation began in space group C2/m with 12 atoms in the primitive cell, and ended within 0.03 Å of the higher symmetry of space group Cmmm."]}, "run_times": {"this_property": ["r²SCAN single point with electric field gradients (12 atoms, 1,050 k-points, 800 eV cutoff): 87 s on 16 vCPUs (Intel Xeon).", "r²SCAN single point with electric field gradients (12 atoms, 480 k-points, 800 eV cutoff): 1.7 min on 4 vCPUs (AMD EPYC).", "r²SCAN single point (12 atoms, 480 k-points): 56 s on 4 vCPUs (AMD EPYC).", "Together these used 34 vCPU-minutes."]}}